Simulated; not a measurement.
{"formula": "Sr2GeO4", "space_group": "Pnma", "property": "effective masses", "method": {"name": "r²SCAN without spin–orbit coupling or phonons, as the bare bands' conductivity masses, averaged over each edge's carriers at 300 K", "program": "The DFT code and BoltzTraP2 26.3.1", "known_error": "We have no test on bands as narrow as its holes', whose masses depend strongly on the functional, and whose real carriers often hop as small polarons, while in our tests the electrons' masses of 12 semiconductors were 8% off HSE06's."}, "notes": ["A carrier's mass is the harmonic mean over directions.", "The distance to the next band is the least at one k-point, among the states within 0.1 eV of the edge.", "The remaining notes are on the crystal's structure and ground state.", "The gap in r²SCAN is typically 20 to 30% too narrow, by our tests."], "structure": {"cell": {"a": 7.181, "b": 5.753, "c": 10.102}, "sites": [["Sr", "4c", -0.0021, 0.25, 0.199], ["Sr", "4c", 0.1472, 0.25, 0.563], ["Ge", "4c", 0.2144, 0.25, 0.9216], ["O", "4c", 0.3214, 0.25, 0.0801], ["O", "4c", 0.4736, 0.25, 0.5676], ["O", "8d", 0.1971, 0.5004, 0.3452]], "relaxed_in": "r²SCAN", "starting_structure": "a guess, made by putting other elements into another crystal's structure, and relaxing or resizing it with learned potentials"}, "values": {"electron_mass_mₑ": 0.42, "electron_masses_by_direction_mₑ": {"along b": 0.41, "along c": 0.41, "along a": 0.45}, "electron_density_of_states_mass_mₑ": 0.41, "effective_density_of_conduction_states_at_300_K_per_cm3": 6.7e+18, "conduction_bottom_at": "Γ", "distance_to_the_next_conduction_band_eV": 1.16, "hole_mass_mₑ": 4.1, "hole_masses_by_direction_mₑ": {"along b": 2.6, "along a": 4.9, "along c": 7.2}, "hole_density_of_states_mass_mₑ": 7.9, "effective_density_of_valence_states_at_300_K_per_cm3": 5.6e+20, "valence_top_at": "Γ", "distance_to_the_next_valence_band_eV": 0.0}, "ground_state": {"method": "r²SCAN", "program": "dft", "energy_above_hull_meV_per_atom": 23, "magnetic_order": "none"}, "notes_on_the_results": {"notes": ["The remaining notes are on the crystal's structure and ground state.", "The crystal lies 23 meV per atom above another structure of this formula, one from the Materials Project in space group Pna2_1."]}, "run_times": {"this_property": ["r²SCAN single point with band energies, 6 runs (28 atoms, 24 k-points): from 9 s (bands at 30 k-points) to 45 s (bands at 174 k-points) on 16 vCPUs (AMD EPYC), summing to 2.9 min.", "BoltzTraP2, band interpolation and Boltzmann transport (28 atoms, 15 bands, 456 irreducible k-points): 12 s on 4 vCPUs (AMD EPYC).", "Together these used 47 vCPU-minutes."]}}